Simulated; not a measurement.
{"formula": "CrI2", "space_group": "Cmc2_1", "property": "magnetic ordering temperature, exchange couplings and magnons", "method": {"name": "r²SCAN+U+rVV10 (U = 1 eV on Cr) fit to collinear orders' energies, with a classical Monte Carlo", "program": "The DFT code and UppASD 6.0.2", "known_error": "On oxides and fluorides with a U it was mostly too low, and came within a quarter of the measured ordering temperature for 7 of 9 in our first test but only 1 of 11 in a second, where it gave 0.1 to 2 times the measured one, and it was far too high for a ferromagnetic iodide."}, "notes": ["The couplings are from the energies of collinear orders, with the relaxed crystal held. 17 runs were made, in cells of up to 24 atoms. The k-meshes have 12 to 48 points.", "The Curie–Weiss temperature is much rougher than an ordering temperature, and can have the wrong sign where couplings compete.", "With the same couplings, quantum spins S would have mean-field and Curie–Weiss temperatures (S + 1)/S times as large as these classical ones.", "With a U the couplings and magnons may still be too strong. Classical spins order too low, which can hide that in the temperature.", "The values leave out spin–orbit coupling.", "The remaining notes are on the crystal's structure and ground state.", "In our tests on five chlorides and bromides, the gap in r²SCAN with a U was up to 1.5 eV too narrow.", "r²SCAN+U+rVV10 can choose the wrong magnetic order, or give one to a crystal that really has none."], "caution": "Some of these results are doubtful; see the notes after them.", "structure": {"cell": {"a": 3.945, "b": 7.559, "c": 13.557}, "sites": [["Cr", "4a", 0, 0.1632, 0], ["I", "4a", 0, 0.2065, 0.378], ["I", "4a", 0, 0.4679, 0.6219]], "relaxed_in": "r²SCAN+U+rVV10 (U = 1 eV on Cr)", "starting_structure": "a calculated one from the Materials Project"}, "values": {"neel_temperature_K": null}, "ground_state": {"method": "r²SCAN+U+rVV10", "program": "dft", "energy_above_hull_meV_per_atom": 0, "magnetic_order": "antiferromagnetic"}, "notes_on_the_results": {"notes": ["The fit is too poor for any of the figures below to be given as a value. Such a misfit comes from couplings of more than two spins, from orbitals that are filled differently in different orders, or from longer couplings than could be fitted.", "They are fitted to E = −Σ J e·e over pairs of unit vectors, so a positive J favours parallel spins. There are 7 couplings, out to 7.9 Å, which take in those of longer bonds. Of the couplings, 5 are too small to tell from none, and taken as none. The fit misses the energies by 1.2 meV per spin, where those energies span 9.4 meV per spin. The spins are Cr 4.0 μB, by the orders' net moments.", "The chief couplings in meV, each with the first atom's number of such neighbours and how their spins lie: Cr–Cr +2.90 (2 at 3.94 Å, parallel), −1.22 (4 at 4.26 Å, opposed).", "All of one atom's couplings add up to: Cr +10.7 meV. In such a sum each counts as positive where it favours this order. In the model, parallel spins lie 4.9 meV per spin above this order, with the structure held.", "In the model this order is stable against every small turn, so no spiral, canting or other order lies lower.", "In a classical Monte Carlo (UppASD) it orders at 19 K, against 41 K in mean field. In one direction its order has next to no stiffness, since its layers or chains are hardly coupled or since couplings cancel, and a lone layer or chain of such spins never quite orders. So the Monte Carlo's figure is only an estimate: the temperature at which the order spreads across the finite sample that was simulated, or across one of its layers. Whether and where the real crystal orders would depend on its anisotropy and on quantum fluctuations, which are left out. The Curie–Weiss temperature is +3.7 K for these classical spins.", "Magnons, by UppASD's linear spin-wave theory without anisotropy: their band is 8.2 meV wide, and long waves travel at 1.8 km/s in the fastest direction. The long waves' speed in the slowest direction couldn't be settled.", "The remaining notes are on the crystal's structure and ground state.", "The crystal's relaxation moved far from the starting structure.", "The lowest calculated mixture of competing phases rests on the fitted energy of Cr, with which that metal's compounds are usually off by 0.1 eV for each of its atoms, and seldom by over 0.3. Alloys and other metal-rich compounds of Cr are left out in r²SCAN+U+rVV10, and one of them might lower the mixture."]}, "run_times": {"this_property": ["r²SCAN+U+rVV10 single point, 8 runs (spin-polarised): from 17 s (6 atoms, 48 k-points) to 39 s (12 atoms, 24 k-points) on 4 vCPUs (AMD EPYC), summing to 3.5 min.", "r²SCAN+U+rVV10 single point, 9 runs (24 atoms, spin-polarised): from 17 s (18 k-points) to 30 s (12 k-points) on 16 vCPUs (AMD EPYC), summing to 3.3 min.", "UppASD, classical Heisenberg Monte Carlo temperature scan with the model's ground state and spin waves (4 spins and 12 couplings per cell, supercells of some thousands of spins): 25 s on 16 vCPUs (AMD EPYC).", "Together these used 73 vCPU-minutes."]}}